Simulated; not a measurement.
{"material": "amorphous SiO₂/largely crystalline HfO₂ with an oxide layer of 75% Nd and 25% In", "family": "dipole layers between amorphous silica and largely crystalline hafnia", "design": {"dopant": "In", "codopant": "Nd", "share": 75}, "added_cations_1e14_per_cm2": {"In": 1.81, "Nd": 5.44}, "method": "Learned potentials made this structure. NEP89 quenched the two films, and PET-MAD relaxed them, and then, with every mass set to 25 u, melted the middle of the stack at 5000 K, held it at 3200 K for 4.5 ps, cooled it to 1400 K in 9 ps and then to 100 K, and relaxed it. r²SCAN in our DFT code at 500 eV (PAW, Γ point, dipole correction) then relaxed it for up to 12 steps, towards 0.12 eV/Å. Atoms tagged 0 stayed where the potentials put them, and those tagged 2 moved as one body. The undoped stacks' and crystalline oxides' values were calculated beforehand in our DFT code, with the same PAW files. A threshold shift is the vacuum step of a blank, which is the same stack with a layer of HfO₂, less this stack's. The learned potential is poor for open 4f shells, so it melted La in place of Nd, and only the DFT relaxation tells the two apart. There Nd is trivalent, with its 4f electrons held in the core, so their levels are left out of the gap.", "check_against_measurements": "This method missed its check: for six elements, differences between mean shifts were 0.32 V off, where 0.25 was allowed and predicting no change gives 0.44. That supports a large change's direction, and not its size. The other quantities are unchecked. No measured shift was compared for In. No measured shift was compared for Nd.", "limits": "There is no silicon channel, gate metal or fixed charge, and the layer was put at the interface by hand. The potentials have no explicit long-range electrostatics. PET-MAD's energies favour large dipoles more than r²SCAN's do, so it probably exaggerates differences between layers. The slab's free faces can set its gap. The melt's height is fixed by an assumed volume for each oxide, which the added thickness mostly repeats.", "note": "This is one small glass. Its step scatters from glass to glass by 0.6 to 1.2 V, depending on the layer, so only the mean of many is a prediction. A state's shares are as our DFT code divides it among the atoms, and another division would give other shares.", "caution": "Some of these results are doubtful; see the notes after them.", "zero_of_the_shifts": "The blank only adds HfO₂ to HfO₂, which should shift nothing, yet its vacuum step lies 0.26 ± 0.05 V from that of the stack with no layer, for an unknown cause. So the zero of these shifts is unsure by about that much, and those from the blank were mostly more negative than the measured ones.", "threshold_shift_of_all_cells_V": {"mean": -0.506, "standard_error": 0.07, "cells": 128, "mean_from_the_stack_with_no_layer": -0.242}, "r2SCAN": {"vacuum_step_hafnia_less_silica_eV": -0.477, "slab_gap_eV": 3.393, "highest_filled_state_shares": {"O": 0.95, "Si": 0.01, "Hf": 0.04, "Nd": 0.01, "In": 0.0}, "lowest_empty_state_shares": {"O": 0.55, "Si": 0.04, "Hf": 0.12, "Nd": 0.05, "In": 0.23}, "threshold_shift_V": -1.381, "largest_force_left_eV_per_angstrom": 0.857, "dopants": {"In": {"effective_coordination_number": 4.87, "oxygen_bond_angstrom": 2.145, "share_of_its_oxygens_on_Si": 0.36, "share_of_its_oxygens_on_Hf": 0.82}, "Nd": {"effective_coordination_number": 5.49, "oxygen_bond_angstrom": 2.387, "share_of_its_oxygens_on_Si": 0.58, "share_of_its_oxygens_on_Hf": 0.58}}, "Si_O_Si_bridges": 38, "oxygens_on_one_Si": 20, "O_O_bonds": 0}, "structure_from_the_learned_potentials": {"cell_angstrom": [10.5, 10.5, 29.0], "elements": "O O Si O Si O O O O O Si Si O O O O O O O Si O O Si O O O O O Si O O O O Si O Si O Si O O Si O O O Si O O O Si O Si Si Si Si Si O O O O O O O O O Si Si Si Si O Si O Si Hf O O O Hf Hf O O O O O O Hf Hf O O O O O O O O O O O O O O O Hf Hf O O Hf Hf O O Hf Hf O O O Hf O O Hf Hf Hf O Hf O O O O O Hf O O Hf Hf O Hf O O O O Hf Hf O O Hf Hf O O O O O Nd In O Nd O O O Nd In O O Nd Nd Nd O", "tags": "00010011011110000011101100110101000001010110010010111111110011111000000011221221212122212111122122222211211112222122112211212112221121111212111211111111111111111111", "positions_angstrom": [[3.497, 2.172, 6.163], [4.709, 10.22, 8.49], [0.591, 2.062, 8.524], [7.408, 2.548, 9.094], [2.102, 1.363, 6.173], [1.678, 7.81, 5.065], [0.96, 1.833, 10.069], [4.993, 2.923, 16.122], [9.574, 1.588, 8.181], [8.656, 0.751, 10.537], [6.03, 3.367, 9.124], [9.641, 4.768, 11.55], [5.573, 0.441, 11.057], [1.025, 2.388, 5.507], [9.637, 4.157, 6.256], [4.038, 8.484, 5.717], [7.383, 0.137, 8.132], [5.687, 0.768, 6.323], [4.728, 8.559, 10.434], [7.663, 5.311, 14.056], [9.782, 5.792, 10.277], [10.448, 8.305, 8.798], [4.544, 10.152, 10.097], [5.704, 3.911, 10.56], [1.365, 6.654, 7.445], [8.922, 6.267, 7.876], [8.211, 7.744, 10.176], [2.28, 7.785, 9.735], [2.509, 8.99, 5.823], [0.86, 5.719, 16.561], [2.26, 10.498, 5.298], [2.397, 1.911, 12.153], [4.19, 7.248, 8.093], [8.236, 1.189, 9.0], [9.948, 6.637, 5.53], [6.011, 10.142, 7.464], [7.526, 5.428, 5.836], [3.845, 7.368, 9.703], [5.747, 3.474, 6.237], [5.235, 0.908, 13.72], [4.978, 2.168, 6.777], [9.348, 3.224, 11.118], [9.662, 1.196, 12.958], [4.911, 2.234, 8.42], [9.001, 5.64, 6.384], [8.959, 5.938, 14.726], [5.216, 6.1, 6.197], [1.629, 1.094, 7.721], [1.839, 0.861, 11.042], [0.963, 3.523, 7.884], [6.306, 0.693, 12.505], [9.333, 7.055, 9.243], [6.619, 3.032, 16.165], [8.05, 6.911, 18.216], [8.768, 1.878, 11.819], [4.173, 6.125, 10.62], [7.305, 9.976, 12.906], [3.833, 0.054, 16.072], [6.573, 4.87, 8.29], [2.074, 9.091, 7.375], [7.227, 2.033, 12.327], [3.047, 0.155, 10.286], [0.963, 10.253, 11.827], [7.177, 4.056, 15.002], [4.371, 10.275, 14.559], [6.244, 4.941, 6.683], [4.938, 7.596, 6.725], [1.471, 7.997, 8.371], [6.199, 8.6, 6.997], [1.042, 6.544, 5.846], [1.518, 5.007, 5.562], [0.704, 3.779, 6.282], [1.081, 6.637, 18.411], [1.699, 7.812, 15.058], [6.3, 6.755, 22.12], [9.8, 4.232, 21.93], [6.391, 4.247, 19.742], [8.05, 5.639, 22.412], [8.046, 9.518, 23.866], [7.952, 2.868, 20.01], [6.3, 4.23, 21.928], [7.48, 1.613, 16.195], [2.799, 6.754, 22.122], [5.418, 9.024, 14.77], [4.549, 5.64, 22.412], [1.048, 0.392, 22.398], [8.053, 7.08, 23.932], [8.02, 0.192, 20.275], [9.799, 1.511, 22.112], [4.512, 0.104, 20.214], [9.715, 0.307, 18.267], [9.429, 8.692, 14.302], [4.642, 3.026, 19.661], [4.547, 9.519, 23.87], [4.55, 7.079, 23.935], [9.822, 2.857, 18.242], [6.297, 9.483, 21.916], [4.548, 4.266, 23.881], [9.8, 6.757, 22.11], [4.547, 1.824, 23.927], [9.8, 9.486, 21.914], [6.3, 8.229, 23.503], [2.749, 9.262, 19.76], [6.854, 3.348, 17.809], [2.799, 9.48, 21.916], [9.702, 4.205, 19.814], [8.119, 1.579, 18.458], [0.781, 0.213, 15.741], [2.992, 9.902, 13.814], [1.048, 5.64, 22.411], [9.8, 8.227, 23.497], [1.05, 4.266, 23.883], [1.049, 1.823, 23.929], [1.524, 2.855, 14.498], [2.799, 8.229, 23.503], [2.798, 1.506, 22.111], [8.028, 5.336, 20.381], [1.973, 9.337, 16.376], [9.799, 2.973, 23.51], [6.299, 2.972, 23.508], [9.446, 6.027, 18.477], [10.251, 7.202, 15.604], [8.048, 4.265, 23.884], [6.546, 0.129, 18.171], [2.798, 4.23, 21.927], [2.451, 2.703, 18.04], [8.237, 7.646, 16.754], [4.548, 0.39, 22.396], [1.044, 7.078, 23.932], [6.299, 1.507, 22.114], [6.328, 9.512, 19.825], [0.887, 1.506, 18.702], [8.049, 1.824, 23.931], [2.804, 3.912, 19.832], [0.97, 5.388, 20.145], [1.117, 0.194, 20.296], [2.823, 5.331, 18.373], [1.048, 9.518, 23.869], [2.052, 3.763, 12.901], [8.049, 0.393, 22.397], [4.354, 6.211, 16.34], [4.625, 5.489, 20.177], [4.484, 6.588, 18.336], [2.799, 2.972, 23.506], [6.586, 6.088, 18.336], [2.372, 10.483, 18.191], [1.015, 8.125, 19.88], [0.335, 8.286, 17.262], [6.356, 6.159, 13.541], [4.487, 1.369, 17.937], [1.188, 0.773, 13.838], [7.952, 8.149, 19.332], [6.396, 6.004, 11.057], [2.81, 7.888, 18.034], [3.252, 4.931, 13.843], [4.791, 8.224, 19.462], [9.333, 9.208, 12.064], [9.775, 9.32, 19.777], [8.288, 5.055, 12.455], [1.025, 2.877, 20.163], [4.117, 7.06, 14.29], [7.684, 9.694, 15.456], [2.736, 4.251, 16.155], [0.512, 4.851, 12.366]]}, "structure_after_r2SCAN": {"cell_angstrom": [10.5, 10.5, 29.0], "elements": "O O Si O Si O O O O O Si Si O O O O O O O Si O O Si O O O O O Si O O O O Si O Si O Si O O Si O O O Si O O O Si O Si Si Si Si Si O O O O O O O O O Si Si Si Si O Si O Si Hf O O O Hf Hf O O O O O O Hf Hf O O O O O O O O O O O O O O O Hf Hf O O Hf Hf O O Hf Hf O O O Hf O O Hf Hf Hf O Hf O O O O O Hf O O Hf Hf O Hf O O O O Hf Hf O O Hf Hf O O O O O Nd In O Nd O O O Nd In O O Nd Nd Nd O", "tags": "00010011011110000011101100110101000001010110010010111111110011111000000011221221212122212111122122222211211112222122112211212112221121111212111211111111111111111111", "positions_angstrom": [[3.497, 2.172, 6.163], [4.709, 10.22, 8.49], [0.591, 2.062, 8.524], [7.393, 2.542, 9.074], [2.102, 1.363, 6.173], [1.678, 7.81, 5.065], [1.007, 1.86, 10.055], [5.166, 3.437, 15.717], [9.574, 1.588, 8.181], [8.732, 0.831, 10.525], [6.008, 3.347, 9.119], [9.77, 4.867, 11.346], [5.658, 0.501, 10.917], [1.025, 2.388, 5.507], [9.637, 4.157, 6.256], [4.038, 8.484, 5.717], [7.383, 0.137, 8.132], [5.687, 0.768, 6.323], [4.744, 8.581, 10.435], [7.848, 5.792, 13.686], [9.972, 5.937, 10.156], [10.448, 8.305, 8.798], [4.556, 10.174, 10.093], [5.634, 3.922, 10.52], [1.365, 6.654, 7.445], [8.922, 6.267, 7.876], [8.159, 7.727, 10.103], [2.287, 7.807, 9.733], [2.509, 8.99, 5.823], [1.015, 6.193, 16.215], [2.26, 10.498, 5.298], [2.584, 2.126, 12.052], [4.19, 7.248, 8.093], [8.236, 1.189, 9.0], [9.948, 6.637, 5.53], [6.011, 10.142, 7.464], [7.526, 5.428, 5.836], [3.85, 7.392, 9.708], [5.747, 3.474, 6.237], [5.331, 1.143, 13.498], [4.978, 2.168, 6.777], [9.391, 3.38, 10.797], [9.606, 1.706, 12.918], [4.911, 2.234, 8.42], [9.001, 5.64, 6.384], [9.103, 6.684, 14.061], [5.216, 6.1, 6.197], [1.629, 1.094, 7.721], [1.93, 1.003, 11.092], [0.963, 3.523, 7.884], [6.406, 0.903, 12.32], [9.336, 7.111, 9.199], [6.78, 3.559, 15.807], [8.228, 7.414, 17.866], [8.779, 2.129, 11.641], [4.184, 6.157, 10.623], [7.454, 10.265, 12.784], [4.121, 0.461, 15.858], [6.573, 4.87, 8.29], [2.074, 9.091, 7.375], [7.222, 2.285, 12.052], [3.058, 0.141, 10.356], [0.984, 10.558, 11.996], [7.424, 4.676, 14.78], [4.731, 10.463, 14.467], [6.244, 4.941, 6.683], [4.938, 7.596, 6.725], [1.471, 7.997, 8.371], [6.199, 8.6, 6.997], [1.042, 6.544, 5.846], [1.518, 5.007, 5.562], [0.704, 3.779, 6.282], [1.294, 7.162, 18.03], [1.724, 8.211, 14.678], [6.459, 7.355, 21.647], [9.959, 4.832, 21.458], [6.545, 4.814, 19.322], [8.208, 6.239, 21.94], [8.204, 10.118, 23.393], [8.144, 3.452, 19.603], [6.458, 4.83, 21.456], [7.692, 2.181, 15.792], [2.958, 7.354, 21.649], [5.868, 9.332, 14.785], [4.708, 6.24, 21.939], [1.207, 0.992, 21.925], [8.211, 7.68, 23.46], [8.158, 0.786, 19.801], [9.957, 2.111, 21.639], [4.701, 0.69, 19.738], [9.812, 0.806, 17.76], [9.696, 9.382, 14.222], [4.782, 3.598, 19.235], [4.706, 10.119, 23.397], [4.708, 7.679, 23.463], [9.952, 3.368, 17.77], [6.455, 10.082, 21.444], [4.706, 4.866, 23.409], [9.958, 7.357, 21.638], [4.706, 2.424, 23.454], [9.958, 10.085, 21.442], [6.459, 8.829, 23.03], [2.96, 9.82, 19.311], [6.975, 3.858, 17.439], [2.958, 10.08, 21.443], [9.864, 4.723, 19.354], [8.273, 2.139, 18.055], [1.182, 0.838, 15.645], [3.441, 9.694, 13.845], [1.207, 6.24, 21.938], [9.958, 8.827, 23.025], [1.209, 4.866, 23.41], [1.207, 2.423, 23.456], [1.761, 3.394, 14.255], [2.958, 8.828, 23.03], [2.957, 2.106, 21.638], [8.186, 5.933, 19.903], [2.28, 9.718, 15.916], [9.958, 3.573, 23.038], [6.457, 3.572, 23.036], [9.639, 6.546, 18.063], [10.388, 7.69, 15.333], [8.206, 4.865, 23.412], [6.703, 0.652, 17.675], [2.956, 4.83, 21.454], [2.631, 3.238, 17.56], [8.446, 8.115, 16.395], [4.706, 0.99, 21.924], [1.203, 7.678, 23.46], [6.457, 2.107, 21.642], [6.493, 10.078, 19.364], [1.051, 1.992, 18.14], [8.207, 2.423, 23.458], [2.93, 4.428, 19.386], [1.147, 5.92, 19.72], [1.229, 0.767, 19.806], [3.013, 5.881, 17.97], [1.206, 10.118, 23.396], [2.376, 4.103, 12.59], [8.207, 0.993, 21.924], [4.516, 6.668, 15.937], [4.823, 6.079, 19.734], [4.676, 7.133, 17.909], [2.958, 3.572, 23.034], [6.758, 6.622, 17.896], [2.585, 11.01, 17.789], [1.253, 8.664, 19.476], [0.536, 8.815, 16.922], [6.525, 6.56, 13.095], [4.624, 1.927, 17.562], [0.939, 1.446, 13.787], [8.126, 8.694, 18.926], [6.461, 6.018, 10.801], [3.013, 8.426, 17.556], [3.437, 5.407, 13.506], [4.965, 8.793, 19.008], [9.397, 9.389, 12.053], [9.988, 9.849, 19.304], [8.388, 5.156, 12.199], [1.16, 3.404, 19.63], [4.386, 7.481, 13.894], [7.912, 10.254, 15.398], [2.947, 4.816, 15.798], [0.651, 4.891, 12.125]]}, "notes_on_the_results": {"known_limit": "Where our DFT code holds a lanthanide's 4f shell in the core, it uses pslibrary's PAW files with an added f projector. That projector was set by agreement with VASP, so a repeat in VASP isn't wholly independent. "}, "run_times": ["melt and quench of 2 cells with the learned potential PET-MAD, 64 runs (164 atoms): 2,383 to 6,488 s each on 4 vCPUs (AMD EPYC, Intel Xeon).", "r²SCAN relaxation in our DFT code, 128 runs (164 atoms): 178 to 1,226 s each on 16 vCPUs (AMD EPYC, Intel Xeon).", "HSE06 single point in our DFT code, 4 runs (164 atoms): 500 to 1,017 s each on 16 vCPUs (AMD EPYC, Intel Xeon)."]}